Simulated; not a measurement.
{"formula": "Cs2KLuF6", "space_group": "Fm-3m", "property": "refractive index and optical absorption", "method": {"name": "r²SCAN by independent particles, moved to HSE06's gap, without excitons, local fields, phonons or spin–orbit coupling", "program": "dft", "known_error": "In our tests on 54 crystals with direct gaps over 1.2 eV, it missed the refractive index measured below the gap by 3% on average, while Abbe numbers were about a quarter too high, and absorption near the edge was often only half the measured."}, "notes": ["r²SCAN puts lutetium's filled 4f level too high, so it may form the valence top here or mix into it, where a real crystal's doesn't.", "The onsets rest on HSE06's gap, which is too narrow in such halides, and leave out excitons, which lower a real edge and so take back part of that error. In our tests on five, that gap lay from 1.5 eV under the measured edge of absorption to 0.3 above it.", "The remaining notes are on the crystal's structure and ground state.", "r²SCAN puts Lu's filled 4f levels above fluorine's 2p band, so a fluoride's gap can be too narrow in r²SCAN. In our tests two Lu fluorides' gaps lay 1.2 to 1.3 eV under those with Y in place of Lu, against 0.2 to 0.3 in HSE06.", "The gap of a halide in r²SCAN is typically 25 to 35% too narrow, by our tests."], "caution": "Some of these results are doubtful; see the notes after them.", "values": {"refractive_index_at_long_wavelengths": 1.46, "electronic_permittivity": 2.13, "refractive_index_at_589_nm": 1.47, "abbe_number": 100, "onset_of_direct_absorption_at_1_per_μm_eV": 8.78, "onset_above_band_gap_eV": 0.28, "onset_of_direct_absorption_at_10_per_μm_eV": 10.45, "direct_absorption_at_589_nm_per_μm": 0, "efficiency_of_an_ideal_solar_cell_0.5_μm_thick_by_direct_absorption_percent": 0.0}, "structure": {"cell": {"a": 9.364}, "sites": [["Cs", "8c", 0.25, 0.25, 0.25], ["K", "4a", 0, 0, 0], ["Lu", "4b", 0.5, 0.5, 0.5], ["F", "24e", 0.2728, 0, 0]], "relaxed_in": "r²SCAN", "starting_structure": "a guess, made by putting other elements into another crystal's structure, and relaxing or resizing it with learned potentials"}, "ground_state": {"method": "r²SCAN", "program": "dft", "energy_above_hull_meV_per_atom": 0, "magnetic_order": "none"}, "notes_on_the_results": {"notes": ["Every transition is moved up by 2.17 eV, which makes the least direct gap 8.50 eV, as in HSE06. That is also its band gap.", "The transition across r²SCAN's least direct gap, at Γ, is weak: its Kane energy 2|p|²/m is 0.74 eV, as a mean over polarisations. That is summed over the 3 transitions within about 0.03 eV of the lowest. The first transition at that point whose mean Kane energy is 1 eV or more lies 1.65 eV higher.", "Up to 16 eV, the mean ε₂, smoothed by 0.1 eV, has peaks of 1.4 at 11.0 eV and 3.1 at 12.4 eV.", "Spin–orbit coupling, which is left out, narrows the least direct gap by 0.21 eV, and may move the onsets by as much."]}, "run_times": {"this_property": ["HSE06 single point with band energies (10 atoms, 3×3×3 k-mesh, bands at 3 k-points): 10 s on 16 vCPUs (Intel Xeon).", "r²SCAN single point with independent-particle optics (10 atoms, 5×5×5 k-mesh, 95 bands, k·p interpolation between the k-points): 40 s on 4 vCPUs (Intel Xeon).", "r²SCAN single point with independent-particle optics (10 atoms, 5×5×5 k-mesh, 1 k-point for the optics, 31 empty bands): 13 s on 4 vCPUs (Intel Xeon).", "Together these used 6.2 vCPU-minutes."]}}